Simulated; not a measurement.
{"material": "amorphous SiO₂/largely crystalline HfO₂ with an oxide layer of 75% Yb and 25% Mg", "family": "dipole layers between amorphous silica and largely crystalline hafnia", "design": {"dopant": "Mg", "codopant": "Yb", "share": 75}, "added_cations_1e14_per_cm2": {"Mg": 1.81, "Yb": 5.44}, "method": "Learned potentials made this structure. NEP89 quenched the two films, and PET-MAD relaxed them, and then, with every mass set to 25 u, melted the middle of the stack at 5000 K, held it at 3200 K for 4.5 ps, cooled it to 1400 K in 9 ps and then to 100 K, and relaxed it. r²SCAN in VASP at 420 eV (PAW, Γ point, dipole correction) then relaxed it for up to 12 steps, towards 0.12 eV/Å. Atoms tagged 0 stayed where the potentials put them, and those tagged 2 moved as one body. A threshold shift is the vacuum step of a blank, which is the same stack with a layer of HfO₂, less this stack's. The learned potential is poor for open 4f shells, so it melted Lu in place of Yb, and only the DFT relaxation tells the two apart. There Yb is trivalent, with its 4f electrons held in the core, so their levels are left out of the gap. Our DFT code has no PAW file of Eu, Gd or Yb with 4f in the core, so VASP calculated these cells. The undoped ones are our DFT code's.", "check_against_measurements": "This method missed its check: for six elements, differences between mean shifts were 0.32 V off, where 0.25 was allowed and predicting no change gives 0.44. That supports a large change's direction, and not its size. The other quantities are unchecked. No measured shift was compared for Yb.", "limits": "There is no silicon channel, gate metal or fixed charge, and the layer was put at the interface by hand. The potentials have no explicit long-range electrostatics. PET-MAD's energies favour large dipoles more than r²SCAN's do, so it probably exaggerates differences between layers. The slab's free faces can set its gap. The melt's height is fixed by an assumed volume for each oxide, which the added thickness mostly repeats.", "note": "This is one small glass. Its step scatters from glass to glass by 0.6 to 1.2 V, depending on the layer, so only the mean of many is a prediction. A state's shares are of its weight inside VASP's PAW spheres, and another division would give other shares.", "zero_of_the_shifts": "The blank only adds HfO₂ to HfO₂, which should shift nothing, yet its vacuum step lies 0.26 ± 0.05 V from that of the stack with no layer, for an unknown cause. So the zero of these shifts is unsure by about that much, and those from the blank were mostly more negative than the measured ones.", "threshold_shift_of_all_cells_V": {"mean": -0.277, "standard_error": 0.067, "cells": 126, "mean_from_the_stack_with_no_layer": -0.003}, "r2SCAN": {"vacuum_step_hafnia_less_silica_eV": -1.204, "slab_gap_eV": 4.368, "highest_filled_state_shares": {"Si": 0.0, "O": 0.89, "Hf": 0.05, "Yb": 0.06, "Mg": 0.0}, "lowest_empty_state_shares": {"Si": 0.0, "O": 0.14, "Hf": 0.85, "Yb": 0.0, "Mg": 0.0}, "threshold_shift_V": -0.709, "largest_force_left_eV_per_angstrom": 0.098, "dopants": {"Mg": {"effective_coordination_number": 5.17, "oxygen_bond_angstrom": 2.064, "share_of_its_oxygens_on_Si": 0.45, "share_of_its_oxygens_on_Hf": 0.45}, "Yb": {"effective_coordination_number": 5.11, "oxygen_bond_angstrom": 2.19, "share_of_its_oxygens_on_Si": 0.41, "share_of_its_oxygens_on_Hf": 0.67}}, "Si_O_Si_bridges": 42, "oxygens_on_one_Si": 12, "O_O_bonds": 0}, "structure_from_the_learned_potentials": {"cell_angstrom": [10.5, 10.5, 29.0], "elements": "Si Si O O O O Si Si O Si Si Si O O Si O O O O O Si Si Si O Si Si O O Si Si O Si O O O O O Si Si O O O O O O O O O O O Si O Si O O O Si O O O Si O O O O O O O O Si Si O O O O O O O O Hf Hf O Hf Hf O O Hf O O Hf Hf O O O Hf O O O O O O O Hf O O Hf Hf Hf Hf O O Hf Hf O O O Hf Hf O O O O O O Hf O O Hf Hf O O O O Hf O O Hf O O O Hf O Hf O O O O Yb Yb O O Yb O O Yb O O O Mg O Mg Yb Yb", "tags": "0101000101110111110101010110000011101111000110111011010110100001100110101222221122222221122112121212111111122221122122211121221212122111112211111111111111111111111", "positions_angstrom": [[0.085, 1.847, 6.402], [0.974, 8.053, 9.381], [5.733, 1.923, 9.065], [2.293, 3.448, 12.185], [9.48, 2.924, 5.771], [9.494, 8.159, 6.342], [8.336, 3.964, 6.398], [4.678, 9.38, 14.826], [6.788, 7.422, 6.112], [3.833, 3.379, 11.626], [6.824, 1.961, 10.249], [5.056, 0.575, 12.172], [6.843, 3.628, 5.823], [5.105, 7.855, 14.472], [4.677, 8.49, 11.24], [3.151, 6.248, 16.663], [8.142, 5.417, 10.076], [8.494, 7.823, 10.932], [8.656, 5.58, 6.294], [8.265, 7.816, 13.472], [0.212, 9.227, 6.693], [9.899, 3.821, 11.913], [4.4, 2.756, 8.67], [8.2, 9.43, 15.731], [8.275, 7.118, 6.774], [8.823, 6.827, 9.714], [1.101, 8.585, 10.87], [4.267, 8.167, 5.331], [3.259, 9.254, 6.081], [3.869, 7.798, 8.449], [1.657, 8.867, 5.97], [5.261, 3.991, 6.084], [9.691, 2.869, 15.973], [0.204, 8.977, 16.419], [4.642, 4.575, 12.224], [4.216, 2.88, 5.459], [4.212, 10.042, 11.238], [7.169, 0.113, 16.194], [7.329, 4.833, 11.352], [3.688, 3.298, 9.998], [1.594, 2.156, 5.853], [10.28, 0.24, 6.206], [2.362, 7.375, 8.877], [4.823, 7.944, 9.732], [3.709, 7.545, 12.116], [8.092, 7.309, 8.394], [8.285, 1.675, 9.596], [4.291, 1.959, 12.235], [5.24, 0.741, 18.152], [3.715, 9.208, 7.652], [0.119, 2.573, 14.686], [6.168, 8.598, 11.901], [5.203, 6.975, 6.01], [8.462, 4.374, 12.4], [8.313, 3.641, 7.978], [6.5, 0.911, 11.452], [7.434, 7.641, 12.138], [0.012, 2.103, 8.004], [10.412, 6.78, 9.429], [4.516, 6.73, 7.45], [3.172, 1.799, 6.13], [5.078, 5.465, 5.384], [3.427, 1.845, 7.741], [0.457, 5.115, 12.361], [9.977, 3.409, 10.323], [3.462, 0.288, 5.574], [4.916, 3.97, 7.696], [5.038, 10.459, 13.682], [6.643, 3.484, 10.824], [9.313, 2.744, 8.872], [1.712, 4.478, 13.252], [0.502, 9.185, 8.312], [8.113, 9.534, 20.028], [4.299, 4.255, 21.856], [1.822, 2.5, 23.614], [4.631, 6.005, 23.668], [9.881, 2.498, 23.669], [1.822, 6.002, 23.615], [5.698, 9.714, 16.125], [9.131, 6.001, 17.762], [3.188, 9.502, 22.141], [7.071, 9.503, 23.613], [5.776, 7.751, 23.243], [0.525, 4.247, 23.244], [4.299, 0.753, 21.857], [1.771, 7.752, 21.656], [0.524, 7.748, 23.243], [8.169, 6.382, 15.882], [10.33, 7.309, 18.783], [0.527, 0.748, 23.244], [8.439, 9.501, 22.141], [0.366, 2.504, 19.733], [0.11, 6.434, 16.295], [9.551, 0.749, 21.856], [4.198, 2.492, 18.272], [7.021, 7.748, 21.656], [2.63, 3.859, 17.833], [1.822, 9.5, 23.614], [8.155, 5.898, 19.868], [7.073, 6.004, 23.616], [5.312, 4.314, 17.953], [2.968, 9.535, 20.022], [6.714, 4.306, 19.524], [2.644, 5.684, 13.796], [2.76, 0.762, 17.975], [1.495, 7.933, 19.587], [1.592, 4.145, 19.502], [3.188, 6.004, 22.141], [5.774, 0.751, 23.244], [4.63, 9.501, 23.668], [7.069, 2.5, 23.613], [4.18, 9.529, 18.355], [9.379, 7.867, 15.118], [9.882, 5.999, 23.666], [1.771, 4.251, 21.658], [10.421, 4.489, 18.375], [8.438, 2.498, 22.142], [8.438, 5.999, 22.141], [4.628, 2.504, 23.669], [8.206, 2.393, 19.777], [5.659, 2.538, 19.788], [10.172, 2.736, 13.092], [9.549, 4.247, 21.857], [5.098, 7.689, 17.995], [3.188, 2.503, 22.141], [7.021, 0.75, 21.657], [2.908, 2.51, 20.005], [5.773, 4.252, 23.245], [9.496, 2.664, 18.124], [7.019, 4.253, 21.658], [7.9, 4.137, 17.732], [1.771, 0.753, 21.656], [9.55, 7.75, 21.854], [6.647, 7.664, 19.6], [0.772, 7.86, 14.177], [2.546, 6.032, 19.81], [6.749, 0.72, 19.567], [4.463, 2.657, 16.226], [4.3, 7.753, 21.855], [9.881, 9.499, 23.668], [1.443, 0.81, 19.559], [7.756, 0.427, 17.746], [1.775, 7.512, 16.04], [5.604, 9.441, 19.811], [7.792, 7.689, 17.946], [0.047, 0.864, 17.871], [5.402, 5.21, 15.195], [3.336, 4.386, 15.763], [9.36, 9.39, 18.252], [0.868, 1.184, 14.746], [2.368, 8.463, 17.823], [6.434, 3.509, 16.047], [0.393, 9.624, 19.79], [1.338, 3.775, 14.687], [6.174, 7.109, 16.147], [7.037, 1.531, 15.507], [5.564, 5.967, 19.884], [6.661, 6.151, 12.079], [4.73, 6.135, 13.328], [3.148, 9.351, 15.422], [4.102, 5.958, 18.457], [1.607, 7.317, 12.379], [1.508, 0.134, 16.31]]}, "structure_after_r2SCAN": {"cell_angstrom": [10.5, 10.5, 29.0], "elements": "Si Si O O O O Si Si O Si Si Si O O Si O O O O O Si Si Si O Si Si O O Si Si O Si O O O O O Si Si O O O O O O O O O O O Si O Si O O O Si O O O Si O O O O O O O O Si Si O O O O O O O O Hf Hf O Hf Hf O O Hf O O Hf Hf O O O Hf O O O O O O O Hf O O Hf Hf Hf Hf O O Hf Hf O O O Hf Hf O O O O O O Hf O O Hf Hf O O O O Hf O O Hf O O O Hf O Hf O O O O Yb Yb O O Yb O O Yb O O O Mg O Mg Yb Yb", "tags": "0101000101110111110101010110000011101111000110111011010110100001100110101222221122222221122112121212111111122221122122211121221212122111112211111111111111111111111", "positions_angstrom": [[0.085, 1.847, 6.402], [0.974, 8.054, 9.371], [5.733, 1.923, 9.065], [2.348, 3.384, 12.208], [9.48, 2.924, 5.771], [9.494, 8.159, 6.342], [8.336, 3.964, 6.398], [4.846, 9.296, 14.755], [6.788, 7.422, 6.112], [3.868, 3.352, 11.606], [6.851, 1.939, 10.224], [5.128, 0.56, 12.142], [6.843, 3.628, 5.823], [5.258, 7.771, 14.386], [4.739, 8.497, 11.215], [3.303, 6.112, 16.538], [8.164, 5.398, 10.043], [8.557, 7.787, 10.934], [8.656, 5.58, 6.294], [8.301, 7.79, 13.474], [0.212, 9.227, 6.693], [9.936, 3.803, 11.893], [4.4, 2.756, 8.67], [8.438, 9.364, 15.682], [8.275, 7.118, 6.774], [8.846, 6.809, 9.695], [1.12, 8.579, 10.858], [4.267, 8.167, 5.331], [3.259, 9.254, 6.081], [3.869, 7.798, 8.449], [1.657, 8.867, 5.97], [5.261, 3.991, 6.084], [9.762, 2.769, 15.915], [0.381, 8.839, 16.305], [4.66, 4.597, 12.12], [4.216, 2.88, 5.459], [4.259, 10.045, 11.212], [7.358, 0.029, 16.066], [7.362, 4.823, 11.328], [3.671, 3.274, 9.991], [1.594, 2.156, 5.853], [10.28, 0.24, 6.206], [2.362, 7.375, 8.877], [4.845, 7.943, 9.71], [3.79, 7.541, 12.099], [8.092, 7.309, 8.394], [8.303, 1.65, 9.562], [4.4, 1.967, 12.234], [5.353, 0.595, 18.021], [3.715, 9.208, 7.652], [0.199, 2.506, 14.632], [6.239, 8.602, 11.843], [5.203, 6.975, 6.01], [8.515, 4.395, 12.376], [8.313, 3.641, 7.978], [6.565, 0.871, 11.416], [7.484, 7.631, 12.13], [0.012, 2.103, 8.004], [10.432, 6.766, 9.397], [4.516, 6.73, 7.45], [3.172, 1.799, 6.13], [5.078, 5.465, 5.384], [3.427, 1.845, 7.741], [0.519, 5.073, 12.326], [9.992, 3.403, 10.304], [3.462, 0.288, 5.574], [4.916, 3.97, 7.696], [5.142, 10.409, 13.632], [6.701, 3.453, 10.829], [9.313, 2.744, 8.872], [1.758, 4.438, 13.242], [0.502, 9.185, 8.312], [8.22, 9.399, 19.86], [4.396, 4.119, 21.679], [1.92, 2.364, 23.437], [4.728, 5.869, 23.49], [9.978, 2.361, 23.491], [1.92, 5.866, 23.437], [5.913, 9.607, 16.01], [9.283, 5.86, 17.636], [3.286, 9.366, 21.964], [7.168, 9.367, 23.435], [5.874, 7.615, 23.065], [0.622, 4.111, 23.066], [4.396, 0.617, 21.68], [1.868, 7.616, 21.478], [0.621, 7.612, 23.065], [8.344, 6.237, 15.757], [10.449, 7.178, 18.644], [0.624, 0.612, 23.066], [8.536, 9.364, 21.963], [0.507, 2.367, 19.582], [0.275, 6.32, 16.182], [9.648, 0.613, 21.679], [4.33, 2.346, 18.117], [7.119, 7.612, 21.478], [2.738, 3.671, 17.664], [1.92, 9.364, 23.437], [8.269, 5.774, 19.716], [7.17, 5.867, 23.438], [5.409, 4.209, 17.807], [3.085, 9.393, 19.867], [6.816, 4.198, 19.372], [2.708, 5.643, 13.766], [2.895, 0.613, 17.831], [1.609, 7.798, 19.432], [1.725, 4.001, 19.333], [3.285, 5.868, 21.964], [5.871, 0.615, 23.066], [4.728, 9.365, 23.49], [7.166, 2.364, 23.435], [4.303, 9.389, 18.218], [9.545, 7.758, 15.026], [9.979, 5.862, 23.488], [1.868, 4.115, 21.48], [10.54, 4.356, 18.266], [8.535, 2.362, 21.965], [8.536, 5.863, 21.963], [4.726, 2.368, 23.492], [8.329, 2.261, 19.668], [5.793, 2.42, 19.596], [10.2, 2.712, 13.063], [9.646, 4.111, 21.68], [5.247, 7.575, 17.84], [3.286, 2.367, 21.963], [7.118, 0.614, 21.479], [3.037, 2.375, 19.844], [5.871, 4.116, 23.067], [9.613, 2.524, 18.038], [7.116, 4.116, 21.481], [8.014, 4.005, 17.62], [1.868, 0.617, 21.479], [9.647, 7.614, 21.676], [6.78, 7.551, 19.436], [0.882, 7.768, 14.066], [2.668, 5.886, 19.651], [6.853, 0.589, 19.418], [4.641, 2.526, 16.094], [4.397, 7.617, 21.677], [9.978, 9.362, 23.49], [1.569, 0.673, 19.401], [7.896, 0.376, 17.626], [1.935, 7.367, 15.911], [5.721, 9.308, 19.658], [7.932, 7.557, 17.791], [0.18, 0.742, 17.729], [5.544, 5.096, 15.07], [3.488, 4.251, 15.664], [9.486, 9.273, 18.091], [0.984, 1.135, 14.651], [2.514, 8.288, 17.694], [6.598, 3.396, 15.91], [0.529, 9.49, 19.606], [1.401, 3.719, 14.666], [6.347, 6.964, 16.023], [7.212, 1.423, 15.331], [5.695, 5.862, 19.734], [6.705, 6.144, 12.062], [4.819, 6.098, 13.273], [3.322, 9.254, 15.36], [4.244, 5.863, 18.322], [1.7, 7.235, 12.268], [1.631, 0.02, 16.175]]}, "run_times": ["melt and quench of 2 cells with the learned potential PET-MAD, 64 runs (163 atoms): 2,110 to 5,695 s each on 4 vCPUs (AMD EPYC, Intel Xeon).", "r²SCAN relaxation in VASP, 128 runs (163 atoms): 940 to 15,876 s each on 16 vCPUs (AMD EPYC, Intel Xeon).", "HSE06 single point in VASP, 4 runs (163 atoms): 1,570 to 2,206 s each on 16 vCPUs (AMD EPYC)."]}